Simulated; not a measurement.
{"formula": "Ag2SiTe3", "space_group": "Imm2", "property": "relaxed structure and formation energy", "method": {"name": "r²SCAN+rVV10", "program": "dft", "known_error": "On compounds with a large volume per atom in our tests, it missed measured formation enthalpies by 0.06 eV per atom and volumes by 1.7% on average. Its competing phases and elements may have used one too. Put on one zero, their energies agreed within 0.13 meV per atom in nine of ten, but about one magnetic run in fifty ended in another state."}, "notes": ["A learned potential took the relaxation's first steps, and DFT finished it. No distortion of lower symmetry was looked for, except any that an order of spins or orbitals brings, so the crystal may be unstable against one.", "The values with spin–orbit coupling rest on a further run, with no atom moved. All the others leave it out.", "The hull is built from a list of measured and predicted phases of these elements, in the same method. Most of those were relaxed by a learned potential and then loosely by DFT, which in a few left the potential's cell as it was.", "In our tests the cohesive energies of 22 transition metals missed by 0.4 eV per atom on average, and a compound carries its elements' errors in proportion.", "A label such as Te1 counts that element's sites, in the structure's order.", "The formation energy is relative to fcc Ag, diamond Si and trigonal Te.", "r²SCAN+rVV10 puts Cu's and Ag's filled d levels too high, so such a compound's gap is typically 0.6 to 1.1 eV too narrow, and can close."], "caution": "Some of these results are doubtful; see the notes after them.", "values": {"formation_energy_eV_per_atom": -0.044, "energy_above_hull_meV_per_atom": 40, "cohesive_energy_eV_per_atom": 3.16, "band_gap_eV": 0.0, "states_at_fermi_level_per_eV_per_atom": 0.12, "unenhanced_sommerfeld_coefficient_mJ_per_K2_per_mol_of_atoms": 0.29, "density_g_per_cm3": 5.79, "volume_Å3_per_atom": 29.94, "magnetic_order": "none", "formation_energy_with_spin_orbit_eV_per_atom": -0.038, "band_gap_with_spin_orbit_eV": 0.0, "states_at_fermi_level_with_spin_orbit_per_eV_per_atom": 0.1, "dimensions_of_bonding": 3, "is_polar": true, "nearest_neighbours_Å": {"Si–Te": 2.48, "Ag–Te": 2.74}, "neighbours": {"Ag": "4 Te (2 at 2.74 and 2 at 2.77 Å) [AgTe₄ tetrahedron, angles 104 to 114°]", "Si": "4 Te (2 at 2.48 and 2 at 2.66 Å) [SiTe₄ tetrahedron, angles 108 to 115°]", "Te1": "2 Si at 2.66 Å and 2 Ag at 2.77 Å", "Te2": "1 Si at 2.48 Å and 3 Ag (2 at 2.74 and 1 at 2.77 Å)"}, "lowest_mixture_of_other_formulas": [{"formula": "Ag8SiTe6", "space_group": "Pmn2_1", "share_of_atoms": 0.625, "formation_energy_eV_per_atom": -0.085, "structure_is_from": "Alexandria"}, {"formula": "SiTe2", "space_group": "P2_1/c", "share_of_atoms": 0.375, "formation_energy_eV_per_atom": -0.082, "structure_is_by_analogy": true}], "energy_above_that_mixture_meV_per_atom": 40}, "structure": {"cell": {"a": 4.319, "b": 13.006, "c": 6.396}, "sites": [["Ag", "4d", 0, 0.3395, 0], ["Si", "2a", 0, 0, 0.0283], ["Te", "2b", 0, 0.5, 0.2849], ["Te", "4d", 0, 0.1613, 0.2361]], "relaxed_in": "r²SCAN+rVV10", "before_relaxation": {"source": "a calculated one, made by putting other elements into a structure from the Materials Project or the Crystallography Open Database and relaxing it with the learned potential PET-OMat", "space_group": "Imm2", "cell": {"a": 4.435, "b": 13.149, "c": 6.448}, "sites": [["Ag", "4d", 0, 0.3384, 0], ["Si", "2a", 0, 0, 0.0256], ["Te", "2b", 0, 0.5, 0.2909], ["Te", "4d", 0, 0.1605, 0.2403]]}}, "notes_on_the_results": {"notes": ["The states at the Fermi level are averaged over about 0.1 eV. Its bands overlap so little that this average may be what gives it most of them, so they and the Sommerfeld coefficient are only rough.", "Through its 4 Te, Ag shares corners with 7 Ag (Ag–Te–Ag 98 to 110°) and 5 Si. Through its 4 Te, Si shares corners with 10 Ag and 2 Si (Si–Te–Si 108°).", "Another structure of this formula, one built by analogy with a form of Ag₂SiS₃, in space group P2_1/c, lies 25 meV per atom below the crystal. That structure has a formation energy of −0.069 eV per atom and 28.7 Å³ per atom, and is listed with 24 atoms in its primitive cell. On its own mesh of k-points, that structure's gap is 0.9 eV in r²SCAN+rVV10 (a full calculation, which looks between those k-points, may find it up to 1 eV narrower, or closed).", "No lower state came from starting with parallel spins.", "It has no gap, as the valence and conduction bands overlap, by at least 0.15 eV.", "With spin–orbit coupling it has no gap, as the valence and conduction bands overlap by at least 0.17 eV. Without it there is none, as they overlap by at least 0.15 eV. The two overlaps come from different k-points, so a change in them needn't all be the coupling's."]}, "run_times": {"relaxation_and_ground_state": ["r²SCAN+rVV10 single point, 5 runs (6 atoms): from 7 s (192 k-points, light settings) to 40 s (192 k-points, spin-polarised, light settings) on 4 vCPUs, summing to 1.9 min.", "r²SCAN+rVV10 relaxation, 2 runs (6 atoms): 17 s (192 k-points, 6 steps) and 32 s (120 k-points, 7 steps) on 4 vCPUs.", "r²SCAN+rVV10 single point with band energies, 4 runs (6 atoms, 243 k-points): from 11 s (bands at 36 k-points) to 42 s (bands at 642 k-points) on 4 vCPUs, summing to 84 s.", "r²SCAN+rVV10 single point with density of states (6 atoms, 135 k-points, 1,080-point k-mesh for the density of states): 45 s on 4 vCPUs (Intel Xeon 6975P-C).", "r²SCAN+rVV10+SOC single point with density of states (6 atoms, 135 k-points, 1,080-point k-mesh for the density of states): 13 min on 4 vCPUs (AMD EPYC 7R43).", "r²SCAN+rVV10+SOC single point with band energies (6 atoms, 135 k-points, bands at 13 k-points): 39 s on 4 vCPUs (Intel Xeon 6975P-C).", "Together these used 74 vCPU-minutes."]}}